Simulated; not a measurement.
{"formula": "CsRb2CuCl5", "space_group": "I422", "property": "relaxed structure and formation energy", "method": {"name": "r²SCAN+U+rVV10 (U = 3 eV on Cu)", "program": "dft", "known_error": "On oxides, oxysalts and halides of mono- and divalent Cu in our tests, each left out of the fit of its elements' energies, it missed measured formation enthalpies by 0.02 eV per atom on average. Its competing phases and elements may have used any of our builds. Put on one zero, their energies agreed within 0.13 meV per atom in nine of ten, but about one magnetic run in fifty ended in another state."}, "notes": ["A learned potential took the relaxation's first steps, and DFT finished it. No distortion of lower symmetry was looked for, except any that an order of spins or orbitals brings, so the crystal may be unstable against one.", "The hull is built from a list of measured and predicted phases of these elements, in the same method. Most of those were relaxed by a learned potential and then loosely by DFT, which in a few left the potential's cell as it was.", "The energies of the metals with a U, and of O₂, F₂ and Cl₂, each have a shift that is fitted to measured formation enthalpies.", "A label such as Cs1 counts that element's sites, in the structure's order.", "The formation energy is relative to bcc Cs, bcc Rb, Cu's fitted energy and Cl₂'s fitted energy.", "Our list of phases has no other structure of this formula, so none was compared.", "In our tests on five chlorides and bromides, the gap in r²SCAN with a U was up to 1.5 eV too narrow.", "r²SCAN+U+rVV10 can choose the wrong magnetic order, or give one to a crystal that really has none.", "With a U, an order of the d orbitals can distort a crystal far more than it really does."], "caution": "Some of these results are doubtful; see the notes after them.", "structure": {"cell": {"a": 8.745, "c": 14.343}, "sites": [["Cs", "2a", 0, 0, 0], ["Cs", "2b", 0, 0, 0.5], ["Rb", "8j", 0.1647, 0.6647, 0.25], ["Cu", "4c", 0, 0.5, 0], ["Cl", "4e", 0, 0, 0.2595], ["Cl", "16k", 0.1241, 0.3481, 0.1006]], "relaxed_in": "r²SCAN+U+rVV10 (U = 3 eV on Cu)", "before_relaxation": {"source": "a calculated one from the Alexandria database", "space_group": "I4/mcm", "cell": {"a": 9.022, "c": 14.648}, "sites": [["Cs", "4a", 0, 0, 0.25], ["Rb", "8h", 0.1669, 0.6669, 0], ["Cu", "4b", 0, 0.5, 0.25], ["Cl", "4c", 0, 0, 0], ["Cl", "16l", 0.1351, 0.6351, 0.3505]]}}, "values": {"formation_energy_eV_per_atom": -1.772, "energy_above_hull_meV_per_atom": 10, "band_gap_eV": 0.95, "gap_is_direct": false, "least_direct_gap_eV": 0.96, "density_g_per_cm3": 3.3, "volume_Å3_per_atom": 30.47, "magnetic_order": "ferromagnetic", "kind_of_order_is_decided_in_this_method": false, "net_moment_μB_per_formula_unit": 1.0, "dimensions_of_bonding": 3, "is_polar": false, "nearest_neighbours_Å": {"Cu–Cl": 2.24, "Rb–Cl": 3.25, "Cs–Cl": 3.45}, "neighbours": {"Cs1": "10 Cl (8 at 3.54 and 2 at 3.72 Å)", "Cs2": "10 Cl (2 at 3.45 and 8 at 3.83 Å)", "Rb": "8 Cl at 3.25 to 3.52 Å", "Cu": "4 Cl at 2.24 Å [CuCl₄ tetrahedron, angles 100 to 122°]", "Cl1": "4 Rb at 3.27 Å and 2 Cs at 3.45 and 3.72 Å", "Cl2": "1 Cu at 2.24 Å, 3 Rb (1 at 3.25, 1 at 3.31 and 1 at 3.52 Å) and 2 Cs at 3.54 and 3.83 Å"}, "lowest_mixture_of_other_formulas": [{"formula": "CsCuCl3", "space_group": "P6_122", "share_of_atoms": 0.556, "formation_energy_eV_per_atom": -1.427, "structure_is_from": "the Materials Project"}, {"formula": "RbCl", "space_group": "Pm-3m", "share_of_atoms": 0.444, "formation_energy_eV_per_atom": -2.226, "structure_is_from": "the Materials Project"}], "energy_above_that_mixture_meV_per_atom": 10}, "notes_on_the_results": {"notes": ["The lowest orders that were compared lie within 1 meV per magnetic atom of each other, so in this method the crystal would order only below about 10 K, if at all, unless other pairs of spins couple more strongly.", "The crystal's relaxation began in space group I4/mcm with 18 atoms in the primitive cell, and didn't keep that symmetry.", "The RbCl in the mixture lies 5 meV per atom below its usual form, which is in space group Fm-3m (COD 9009736).", "The magnetic order is undecided, since the lowest states are too close to rank with confidence.", "Occupations of the d shells' natural orbitals, out of 1 for each spin, with U = 3 eV on Cu: Cu, majority 1.00 × 4, 0.99 and minority 1.00 × 4, 0.41.", "The electrons with a U may settle in several states, and this is the lowest that a search found in this cell. The orbitals with a U have less symmetry than the starting structure, and the atoms were free to follow.", "The band gap is indirect, from the zone-boundary point k = (0, 0, 1) to the zone-boundary point k = (0.5, 0.5, 0.5). Both edges of the gap belong to the minority spin. The least direct gap within one spin lies at the zone-boundary point k = (0, 0, 1). Here k is in the reciprocal axes of the conventional cell."]}, "run_times": {"relaxation_and_ground_state": ["The learned potential PET-MAD, first guess at the structure, which DFT may not use (18 atoms): 16 s on 4 vCPUs (Intel Xeon).", "r²SCAN+U+rVV10 single point (18 atoms, 16 k-points, spin-polarised): 1.7 min on 4 vCPUs (Intel Xeon).", "r²SCAN+U+rVV10 search for the lowest filling of the orbitals, 3 runs (18 atoms, 9 k-points, spin-polarised, light settings): 46 s to 8.2 min each on 4 vCPUs (Intel Xeon), summing to 11 min.", "r²SCAN+U+rVV10 single point, 9 runs (18 atoms): from 25 s (16 k-points, spin-polarised, light settings) to 46 s (32 k-points, spin-polarised, light settings) on 4 vCPUs (Intel Xeon), summing to 5.3 min.", "r²SCAN+U+rVV10 single point, 11 runs (spin-polarised): from 15 s (18 atoms, 32 k-points, light settings) to 4.7 min (36 atoms, 64 k-points) on 16 vCPUs, summing to 9.5 min.", "r²SCAN+U+rVV10 relaxation, 2 runs (18 atoms, 32 k-points, spin-polarised): 9 s (2 steps) and 21 s (5 steps) on 16 vCPUs.", "r²SCAN+U+rVV10 single point with band energies, 2 runs (18 atoms, 128 k-points, spin-polarised): 45 s (bands at 42 k-points) and 52 s (bands at 22 k-points) on 16 vCPUs (Intel Xeon).", "Together these used 4.3 vCPU-hours."]}}